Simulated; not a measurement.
{"film": "silicon-rich hydrogenated amorphous silicon nitride (SiN:H) with 13% H", "gas": "HF", "bond": "Si–Si", "reaction": "Si–Si + HF → Si–F + H–Si", "method": "Plane-wave PAW DFT in VASP 6.6.1, at Γ, in fixed periodic cells with one molecule and no spin. The learned potential PET-MAD, with D3(BJ), proposed paths from each bond's roomiest sides, chose the bonds that DFT repeats, and chose the optimiser's steps. r²SCAN+rVV10 converged every minimum and saddle on its own forces at 400 eV, and relaxed down both sides of each saddle. Vibrations, and the energies that an outcome or a doubt quotes, are also at those settings. The other energies are single points at those structures, at 600 eV and with harder PAW datasets for most non-metals, in r²SCAN+rVV10, r²SCAN, rev-vdW-DF2 and PBE0-D3(BJ), of which the last three may prefer other structures. The top and the products were also tried as a triplet and with opposed spins, in r²SCAN+rVV10.", "cells": "The film is modelled by 5 periodic cells, with no surface, which were chosen from 12 for a low energy and a wide gap. Each was built from chosen groups, with no dangling bond, by Wooten, Winer and Weaire's bond switching on our own rough springs, at a chosen 2.6 g/cm³, so its chemistry is assumed, and a deposited film has more defects. The learned potential PET-MAD-S 1.6 then relaxed each, with or without a brief anneal, and kept whichever of 50 or more local disturbances lowered it, and r²SCAN+rVV10 relaxed it to zero stress. This record uses 3 of them, with their atoms relaxed again in VASP.", "atoms_in_a_cell": {"Si": 52, "N": 56, "H": 16}, "check_against_measurements": "These reactions missed our check against the literature, which is thin, and covers only H₂O and H₂ at Si–O, Ge–O, Si–Si and Si–N. With zero-point energies, r²SCAN+rVV10's lowest energies of reaction were 0.5 to 1.6 eV under four measured enthalpies, in silica, a sodium silicate and amorphous silicon, with one sign right. That mean error of 1.1 eV, or 530% of their size, misses both our first mark of 35% and the looser 0.3 eV that replaced it. Looking afterwards, we found each measured value between our lowest and typical ones, so these quickly made cells' most strained bonds are probably weaker than those that such measurements see. Only two of three measured orders were right, as H₂ came out harder to free from silicon than from its nitride. Two barriers met their mark of 25% on average, which says little: H₂'s release from silicon was 36% too high, and SiO₂'s typical barrier for H₂O matched a value that a model only extrapolates from the growth of cracks.", "known_errors": "In 14 such reactions of small molecules, all four functionals put the top too low against CCSD(T), by 0.16 to 0.23 eV on average (12 to 18%). So their agreement doesn't bound the error, and a rate may be 10³ to 10⁴ times too high at 25 °C, though tunnelling would raise the true one. Their energies of reaction were 0.03 to 0.05 eV off (4 to 8%). At 26 bonds in films, none of them a sulphide or selenide, our second DFT code agreed in r²SCAN+rVV10 to about 0.01 eV (1 to 2%). So did a 2×2×2 mesh, but for In₂O₃ and silicon's Si–Si, where it was 0.05 to 0.08 eV higher (3 to 13%). The search can miss the molecule's lowest pose near a bond, which leaves a barrier too low. The rest is by the learned potential. In a cell twice as wide, tops moved by 0.05 eV on average (3%) and products by 0.08 eV (13%), mostly down. The choice of random bonds leaves a typical value unsure by about 0.2 eV (11% of a top, and 27% of an energy of reaction), and a lowest value depends on these cells' few most strained bonds. In eight cases of silicon's compounds with no metal, a search with twice the effort moved no lowest or median top or energy of reaction by over 0.07 eV (7% of their mean size).", "definitions": "The molecule H–Y splits across one of the film's bonds M–X, to give M–Y and X–H. Here M is Si, X is Si, and Y is the molecule's F. Energies over the free gas include the strain of making room in a cell of fixed volume, which a surface would spare, and which can outweigh the bonds' own energies in a dense film or for a large molecule. The molecule reacts alone, inside the film. A second molecule, a surface, a charge or a radical can lower the barrier greatly. Other reactions, as where H goes to an atom that isn't bonded to M, weren't searched, and may be easier or end lower. These products too may lie lower once they have moved further apart. The top is the path's highest saddle, and the barrier counts from the lowest minimum found before it, which is usually the intact molecule near the bond or bound to M. Its way through the film to that minimum isn't included, and may be the slower step. The potential also proposed other forms of the molecule and of the products near the path's two ends, and the ways between those and the path weren't followed. The energy of reaction is that of the products' lowest form found. Where the film relaxed lower once the gas was taken away, energies count from that. Rates are for one bond, by harmonic transition-state theory, with no tunnelling or back reaction. Only the molecule, M, X and X's own H vibrate, none more softly than 60 cm⁻¹. A prefactor goes with the barrier as given, and so holds the zero-point term. The rate at 1 bar is the rate once there times the chance that a molecule is there, in equilibrium with an ideal gas, and free energies have each gas at 1 bar. The film needn't last at these temperatures.", "search": "The cells have 96 such bonds, counting each from both ends. The potential searched 24 at random, and 24 more whose tops or products were their cell's lowest in a quicker look at the rest. At the random ones it found a saddle at 11, products that didn't last at 6, other bonds reacting too or instead at 4, no path at 1, the molecule falling apart once it was put there at 1 and the molecule splitting at another bond first at 1. Those counts aren't DFT's.", "summary_eV": {"the lowest top over the free gas": {"r²SCAN+rVV10": 0.22, "r²SCAN": 0.36, "rev-vdW-DF2": 0.34, "PBE0-D3(BJ)": 0.35}, "the barrier at the bond with the lowest top": {"r²SCAN+rVV10": 0.95, "r²SCAN": 0.94, "rev-vdW-DF2": 1.01, "PBE0-D3(BJ)": 1.01}, "the lowest energy of reaction": {"r²SCAN+rVV10": -3.4, "r²SCAN": -3.25, "rev-vdW-DF2": -3.09, "PBE0-D3(BJ)": -3.13}, "a typical top over the free gas": {"r²SCAN+rVV10": 1.46, "r²SCAN": 1.65, "rev-vdW-DF2": 1.49, "PBE0-D3(BJ)": 1.68, "note": "It's over 3 bonds. The potential found a path of this reaction's own at only 12 of 24 random bonds."}, "a typical barrier": {"r²SCAN+rVV10": 1.78, "r²SCAN": 1.78, "rev-vdW-DF2": 1.72, "PBE0-D3(BJ)": 1.88, "note": "It's over 3 bonds. The potential found a path of this reaction's own at only 12 of 24 random bonds."}, "a typical energy of reaction": {"r²SCAN+rVV10": -0.93, "r²SCAN": -0.77, "rev-vdW-DF2": -0.61, "PBE0-D3(BJ)": -0.79, "note": "It's over 3 bonds. The potential found a path of this reaction's own at only 12 of 24 random bonds."}}, "methods_agree_on": {"the sign of the lowest energy of reaction": true, "the sign of a typical energy of reaction": true, "the order of the bonds' tops": true, "the order of their energies of reaction": true}, "bonds": [{"cell": 1, "atoms_M_and_X": [10, 13], "chosen_for": "low products", "outcome": "r²SCAN+rVV10's search for the path failed here. The search hadn't ended after 240 DFT calculations. A separate relaxation, from the potential's products, did converge, and only those products are given.", "over_the_free_gas_and_the_bare_film_eV": {"products": {"r²SCAN+rVV10": -3.4, "r²SCAN": -3.25, "rev-vdW-DF2": -3.09, "PBE0-D3(BJ)": -3.13}}, "r²SCAN+rVV10": {"zero-point_energies_to_add_eV": {"products": 0.07}, "bare_film": {"M's_neighbours_Å": "N 1.76, N 1.76, N 1.78, Si 2.37", "X's_neighbours_Å": "N 1.77, N 1.80, N 1.81, Si 2.37", "angles_at_X_from_M_degrees": [98, 98, 117], "distances_Å": {"M–X": 2.37}, "Bader_charges": {"M": 2.43, "X": 2.12}, "gap_at_Γ_eV": {"r²SCAN+rVV10": 2.51, "PBE0-D3(BJ)": 3.99}}, "products": {"distances_Å": {"M–X": 4.22, "M–Y": 1.61, "Y–H": 5.7, "X–H": 1.47}, "Bader_charges": {"M": 3.13, "X": 2.96, "Y": -0.87, "H": -0.66}, "Y's_neighbours_Å": "Si 1.61", "gap_at_Γ_eV": {"r²SCAN+rVV10": 2.54, "PBE0-D3(BJ)": 4.02}}, "atoms_about_M_in_the_products_Å": "Si(M) 0.00 0.00 0.00; F(Y) 1.60 0.13 0.15; N -0.54 1.65 -0.04; N -0.66 -0.79 1.41; N -0.28 -1.08 -1.35; Si 0.19 -2.76 -0.86; Si -1.19 0.32 2.68; Si -1.39 2.18 1.49; H 2.10 -1.66 1.79; N 1.94 -2.60 -0.55; H 2.17 0.65 2.72; H 2.91 1.56 -1.48; N -3.89 0.31 -0.33; N -2.73 -1.04 -2.67; Si -3.84 -1.46 0.14; Si(X) -3.61 0.37 -2.14; N -2.77 1.70 -2.96; Si -3.77 -2.44 -2.80; H(H) -4.96 0.27 -2.73; H -6.06 1.72 -1.69; N -4.90 -2.35 -4.12", "rates": {"25 °C": {"free_energy_of_reaction_eV": -2.92}, "400 °C": {"free_energy_of_reaction_eV": -2.32}, "900 °C": {"free_energy_of_reaction_eV": -1.55}}}}, {"cell": 1, "atoms_M_and_X": [35, 19], "chosen_for": "low products", "outcome": "The path has 2 saddles. The barrier counts from another minimum of the molecule's, which lies 0.43 eV under the path's start. The products' lowest form is 1.28 eV under the path's own end.", "over_the_free_gas_and_the_bare_film_eV": {"before the top": {"r²SCAN+rVV10": 0.78, "r²SCAN": 0.98, "rev-vdW-DF2": 0.83, "PBE0-D3(BJ)": 0.89}, "top": {"r²SCAN+rVV10": 1.28, "r²SCAN": 1.48, "rev-vdW-DF2": 1.37, "PBE0-D3(BJ)": 1.5}, "products": {"r²SCAN+rVV10": -1.79, "r²SCAN": -1.63, "rev-vdW-DF2": -1.37, "PBE0-D3(BJ)": -1.59}}, "barrier_eV": {"r²SCAN+rVV10": 0.51, "r²SCAN": 0.51, "rev-vdW-DF2": 0.54, "PBE0-D3(BJ)": 0.61}, "r²SCAN+rVV10": {"zero-point_energies_to_add_eV": {"before the top": 0.03, "top": -0.05, "products": 0.07}, "top's_imaginary_wavenumber_with_the_rest_of_the_film_held_per_cm": 752, "each_step's_start,_saddle_and_end_over_the_path's_start,_at_the_search's_settings,_eV": [[0.0, 0.07, -0.89], [-1.03, -0.97, -1.69]], "bare_film": {"M's_neighbours_Å": "N 1.70, N 1.78, N 1.79, Si 2.44", "X's_neighbours_Å": "N 1.74, N 1.78, N 1.83, Si 2.44", "angles_at_X_from_M_degrees": [90, 114, 119], "distances_Å": {"M–X": 2.44}, "Bader_charges": {"M": 2.32, "X": 2.27}, "gap_at_Γ_eV": {"r²SCAN+rVV10": 2.51, "PBE0-D3(BJ)": 3.99}}, "before the top": {"distances_Å": {"M–X": 2.48, "M–Y": 2.75, "Y–H": 1.09, "X–H": 3.53}, "Bader_charges": {"M": 2.31, "X": 2.28, "Y": -0.81, "H": 0.64}, "Y's_neighbours_Å": "H 1.09", "gap_at_Γ_eV": {"r²SCAN+rVV10": 2.5, "PBE0-D3(BJ)": 3.96}}, "top": {"distances_Å": {"M–X": 2.82, "M–Y": 2.75, "Y–H": 1.21, "X–H": 1.87}, "Bader_charges": {"M": 2.67, "X": 2.61, "Y": -0.76, "H": -0.08}, "gap_at_Γ_eV": {"r²SCAN+rVV10": 2.49, "PBE0-D3(BJ)": 3.97}}, "products": {"distances_Å": {"M–X": 3.97, "M–Y": 1.61, "Y–H": 4.11, "X–H": 1.48}, "Bader_charges": {"M": 3.14, "X": 2.98, "Y": -0.88, "H": -0.68}, "Y's_neighbours_Å": "Si 1.61", "gap_at_Γ_eV": {"r²SCAN+rVV10": 2.48, "PBE0-D3(BJ)": 3.97}}, "atoms_about_M_at_the_top_Å": "Si(M) 0.00 0.00 0.00; N 1.11 -1.10 -0.64; N -0.48 -0.73 1.50; N 0.72 1.59 -0.05; H(H) -0.98 -0.35 -1.52; F(Y) -0.76 -1.20 -2.35; Si -0.06 0.36 2.79; Si(X) -2.39 0.84 -1.23; N -0.82 1.76 2.13; Si 1.94 -0.46 -2.11; Si 0.42 2.64 1.36; Si 0.71 -2.86 -0.58; N -3.07 0.60 0.33; H -2.90 -2.10 -0.55; N -0.89 -3.61 -0.73; N -2.32 2.59 -1.59; N -3.03 -0.03 -2.61; Si -1.13 2.67 -2.96; N -1.02 1.20 -3.93; Si 1.43 -2.40 -3.31; Si -2.10 -0.16 -4.11; H -1.60 -3.30 -2.98; Si -0.71 -3.06 -4.11; N -1.32 -1.59 -4.78", "rates": {"25 °C": {"log10_prefactor_per_s": 14.2, "log10_rate_once_there_per_s": 5.6, "log10_rate_at_1_bar_per_s": -15.1, "its_range_over_the_methods": [-18.8, -15.1], "free_energy_of_reaction_eV": -1.29}, "400 °C": {"log10_prefactor_per_s": 13.8, "log10_rate_once_there_per_s": 10.0, "log10_rate_at_1_bar_per_s": -3.7, "its_range_over_the_methods": [-5.3, -3.7], "free_energy_of_reaction_eV": -0.68}, "900 °C": {"log10_prefactor_per_s": 13.7, "log10_rate_once_there_per_s": 11.5, "log10_rate_at_1_bar_per_s": 0.4, "its_range_over_the_methods": [-0.5, 0.4], "free_energy_of_reaction_eV": 0.1}}}, "doubts": ["Some of these results are doubtful; see the notes after them."], "notes_on_the_results": {"doubts": ["The path's stretches weren't all joined by saddles' own descents, so it may have a further hump."]}}, {"cell": 1, "atoms_M_and_X": [40, 50], "chosen_for": "being typical", "outcome": "The path has one saddle. The products' lowest form is 1.55 eV under the path's own end.", "over_the_free_gas_and_the_bare_film_eV": {"before the top": {"r²SCAN+rVV10": -0.49, "r²SCAN": -0.29, "rev-vdW-DF2": -0.44, "PBE0-D3(BJ)": -0.35}, "top": {"r²SCAN+rVV10": 1.26, "r²SCAN": 1.45, "rev-vdW-DF2": 1.22, "PBE0-D3(BJ)": 1.55}, "products": {"r²SCAN+rVV10": -1.21, "r²SCAN": -1.04, "rev-vdW-DF2": -0.97, "PBE0-D3(BJ)": -1.01}}, "barrier_eV": {"r²SCAN+rVV10": 1.75, "r²SCAN": 1.75, "rev-vdW-DF2": 1.66, "PBE0-D3(BJ)": 1.89}, "r²SCAN+rVV10": {"zero-point_energies_to_add_eV": {"before the top": 0.07, "top": -0.03, "products": 0.08}, "top's_imaginary_wavenumber_with_the_rest_of_the_film_held_per_cm": 332, "bare_film": {"M's_neighbours_Å": "N 1.75, N 1.75, N 1.78, Si 2.33", "X's_neighbours_Å": "N 1.70, N 1.83, Si 2.28, Si 2.33", "angles_at_X_from_M_degrees": [102, 111, 134], "distances_Å": {"M–X": 2.33}, "Bader_charges": {"M": 2.49, "X": 1.45}, "gap_at_Γ_eV": {"r²SCAN+rVV10": 2.51, "PBE0-D3(BJ)": 3.99}}, "before the top": {"distances_Å": {"M–X": 2.38, "M–Y": 3.46, "Y–H": 0.97, "X–H": 2.53}, "Bader_charges": {"M": 2.47, "X": 1.44, "Y": -0.82, "H": 0.74}, "Y's_neighbours_Å": "H 0.97", "gap_at_Γ_eV": {"r²SCAN+rVV10": 2.5, "PBE0-D3(BJ)": 3.99}}, "top": {"distances_Å": {"M–X": 2.4, "M–Y": 2.45, "Y–H": 1.43, "X–H": 1.65}, "Bader_charges": {"M": 2.64, "X": 1.83, "Y": -0.74, "H": -0.65}, "other_bonds_changed": {"made": {"Si–H(H)": 1}}, "gap_at_Γ_eV": {"r²SCAN+rVV10": 2.65, "PBE0-D3(BJ)": 4.19}}, "products": {"distances_Å": {"M–X": 3.07, "M–Y": 1.64, "Y–H": 2.32, "X–H": 1.46}, "Bader_charges": {"M": 3.11, "X": 2.2, "Y": -0.89, "H": -0.67}, "Y's_neighbours_Å": "Si 1.64", "gap_at_Γ_eV": {"r²SCAN+rVV10": 2.59, "PBE0-D3(BJ)": 4.09}}, "atoms_about_M_at_the_top_Å": "Si(M) 0.00 0.00 0.00; N 1.52 -0.59 0.69; N -1.20 -0.87 0.97; N -0.04 -0.32 -1.76; Si(X) -0.78 2.26 -0.26; F(Y) 1.67 1.77 -0.27; H(H) 0.65 2.38 -1.08; N 0.26 0.37 2.90; Si -2.43 -1.66 0.01; Si 1.70 -0.42 2.40; Si 1.51 -0.01 -2.59; Si 3.06 -0.67 -0.10; N -0.23 3.28 0.96; N 3.00 -0.05 -1.68; Si 0.19 2.76 -2.57; N 1.45 1.68 -3.24; N -2.15 3.22 -0.99; N -1.28 2.16 -3.20; Si -1.48 3.41 2.15; Si -2.81 2.43 -2.42; Si -0.06 4.94 0.56; H 3.34 4.08 -0.53", "rates": {"25 °C": {"log10_prefactor_per_s": 14.0, "log10_rate_once_there_per_s": -15.6, "log10_rate_at_1_bar_per_s": -15.7, "its_range_over_the_methods": [-19.9, -14.5], "free_energy_of_reaction_eV": -0.7}, "400 °C": {"log10_prefactor_per_s": 13.2, "log10_rate_once_there_per_s": 0.1, "log10_rate_at_1_bar_per_s": -3.6, "its_range_over_the_methods": [-5.8, -3.3], "free_energy_of_reaction_eV": -0.1}, "900 °C": {"log10_prefactor_per_s": 13.0, "log10_rate_once_there_per_s": 5.4, "log10_rate_at_1_bar_per_s": 0.4, "its_range_over_the_methods": [-0.8, 0.6], "free_energy_of_reaction_eV": 0.69}}}}, {"cell": 1, "atoms_M_and_X": [49, 43], "chosen_for": "being typical", "outcome": "The path has 2 saddles. The products' lowest form is 1.08 eV under the path's own end.", "over_the_free_gas_and_the_bare_film_eV": {"before the top": {"r²SCAN+rVV10": -0.37, "r²SCAN": -0.17, "rev-vdW-DF2": -0.26, "PBE0-D3(BJ)": -0.25}, "top": {"r²SCAN+rVV10": 1.67, "r²SCAN": 1.85, "rev-vdW-DF2": 1.7, "PBE0-D3(BJ)": 1.83}, "products": {"r²SCAN+rVV10": -0.57, "r²SCAN": -0.41, "rev-vdW-DF2": -0.18, "PBE0-D3(BJ)": -0.45}}, "barrier_eV": {"r²SCAN+rVV10": 2.03, "r²SCAN": 2.03, "rev-vdW-DF2": 1.96, "PBE0-D3(BJ)": 2.08}, "r²SCAN+rVV10": {"zero-point_energies_to_add_eV": {"before the top": 0.04, "top": -0.04, "products": 0.09}, "top's_imaginary_wavenumber_with_the_rest_of_the_film_held_per_cm": 1119, "each_step's_start,_saddle_and_end_over_the_path's_start,_at_the_search's_settings,_eV": [[0.0, 2.01, 0.83], [0.83, 0.96, 0.87]], "bare_film": {"M's_neighbours_Å": "N 1.69, N 1.74, N 1.74, Si 2.34", "X's_neighbours_Å": "N 1.71, N 1.77, N 1.78, Si 2.34", "angles_at_X_from_M_degrees": [94, 101, 129], "distances_Å": {"M–X": 2.34}, "Bader_charges": {"M": 2.44, "X": 2.29}, "gap_at_Γ_eV": {"r²SCAN+rVV10": 2.51, "PBE0-D3(BJ)": 3.99}}, "before the top": {"distances_Å": {"M–X": 2.34, "M–Y": 3.48, "Y–H": 1.04, "X–H": 3.91}, "Bader_charges": {"M": 2.4, "X": 2.24, "Y": -0.81, "H": 0.67}, "Y's_neighbours_Å": "H 1.04", "gap_at_Γ_eV": {"r²SCAN+rVV10": 2.56, "PBE0-D3(BJ)": 4.04}}, "top": {"distances_Å": {"M–X": 2.6, "M–Y": 2.55, "Y–H": 1.29, "X–H": 1.87}, "Bader_charges": {"M": 2.76, "X": 2.64, "Y": -0.75, "H": -0.18}, "other_bonds_changed": {"made": {"Si(M)–H(H)": 1}}, "gap_at_Γ_eV": {"r²SCAN+rVV10": 2.52, "PBE0-D3(BJ)": 3.96}}, "products": {"distances_Å": {"M–X": 2.92, "M–Y": 1.81, "Y–H": 2.37, "X–H": 1.49}, "Bader_charges": {"M": 3.09, "X": 3.02, "Y": -0.92, "H": -0.73}, "Y's_neighbours_Å": "Si 1.81, Si 1.91", "other_bonds_changed": {"made": {"Si–F(Y)": 1}}, "gap_at_Γ_eV": {"r²SCAN+rVV10": 2.6, "PBE0-D3(BJ)": 4.1}}, "atoms_about_M_at_the_top_Å": "Si(M) 0.00 0.00 0.00; N -0.18 0.83 1.45; N 1.43 0.08 -0.91; N -0.42 -1.63 0.30; H(H) -1.68 0.35 -0.34; F(Y) -2.50 -0.18 0.50; Si(X) -1.23 1.49 -1.75; Si 1.29 1.34 2.23; N 2.54 0.32 1.46; Si 2.85 0.76 -0.18; Si 1.38 0.32 -2.60; Si -1.74 1.05 2.24; N -0.10 1.01 -2.92; N -2.81 0.78 -1.92; N -2.83 -2.11 -1.45; N -0.97 3.21 -1.90; Si -2.92 -0.82 -2.58; Si -3.32 2.30 1.08; Si -2.73 -0.66 3.39; Si -4.17 1.17 -0.83; Si -0.34 1.90 -4.38", "rates": {"25 °C": {"log10_prefactor_per_s": 13.9, "log10_rate_once_there_per_s": -20.5, "log10_rate_at_1_bar_per_s": -21.9, "its_range_over_the_methods": [-25.0, -21.9], "free_energy_of_reaction_eV": -0.05}, "400 °C": {"log10_prefactor_per_s": 13.3, "log10_rate_once_there_per_s": -1.9, "log10_rate_at_1_bar_per_s": -6.7, "its_range_over_the_methods": [-8.1, -6.7], "free_energy_of_reaction_eV": 0.57}, "900 °C": {"log10_prefactor_per_s": 13.2, "log10_rate_once_there_per_s": 4.4, "log10_rate_at_1_bar_per_s": -1.4, "its_range_over_the_methods": [-2.2, -1.4], "free_energy_of_reaction_eV": 1.39}}}}, {"cell": 2, "atoms_M_and_X": [7, 33], "chosen_for": "being typical", "outcome": "The path has one saddle. The barrier counts from another minimum of the molecule's, which lies 0.32 eV under the path's start. The products' lowest form is 0.18 eV under the path's own end.", "over_the_free_gas_and_the_bare_film_eV": {"before the top": {"r²SCAN+rVV10": -0.1, "r²SCAN": 0.08, "rev-vdW-DF2": -0.01, "PBE0-D3(BJ)": 0.0}, "top": {"r²SCAN+rVV10": 1.46, "r²SCAN": 1.64, "rev-vdW-DF2": 1.55, "PBE0-D3(BJ)": 1.66}, "products": {"r²SCAN+rVV10": -1.01, "r²SCAN": -0.85, "rev-vdW-DF2": -0.69, "PBE0-D3(BJ)": -0.92}}, "barrier_eV": {"r²SCAN+rVV10": 1.56, "r²SCAN": 1.55, "rev-vdW-DF2": 1.55, "PBE0-D3(BJ)": 1.66}, "r²SCAN+rVV10": {"zero-point_energies_to_add_eV": {"before the top": 0.05, "top": -0.05, "products": 0.08}, "top's_imaginary_wavenumber_with_the_rest_of_the_film_held_per_cm": 989, "bare_film": {"M's_neighbours_Å": "H 1.48, N 1.75, N 1.77, Si 2.41", "X's_neighbours_Å": "N 1.73, N 1.77, N 1.79, Si 2.41", "angles_at_X_from_M_degrees": [107, 110, 111], "distances_Å": {"M–X": 2.41}, "Bader_charges": {"M": 2.14, "X": 2.39}, "gap_at_Γ_eV": {"r²SCAN+rVV10": 2.65, "PBE0-D3(BJ)": 4.09}}, "before the top": {"distances_Å": {"M–X": 2.42, "M–Y": 2.53, "Y–H": 1.02, "X–H": 3.43}, "Bader_charges": {"M": 2.18, "X": 2.37, "Y": -0.81, "H": 0.68}, "Y's_neighbours_Å": "H 1.02", "gap_at_Γ_eV": {"r²SCAN+rVV10": 2.64, "PBE0-D3(BJ)": 4.08}}, "top": {"distances_Å": {"M–X": 2.8, "M–Y": 2.09, "Y–H": 1.22, "X–H": 1.78}, "Bader_charges": {"M": 2.71, "X": 2.68, "Y": -0.74, "H": -0.26}, "other_bonds_changed": {"made": {"Si(M)–H(H)": 1}}, "gap_at_Γ_eV": {"r²SCAN+rVV10": 2.62, "PBE0-D3(BJ)": 4.06}}, "products": {"distances_Å": {"M–X": 4.14, "M–Y": 1.58, "Y–H": 4.32, "X–H": 1.48}, "Bader_charges": {"M": 3.05, "X": 2.98, "Y": -0.87, "H": -0.68}, "Y's_neighbours_Å": "Si 1.58", "gap_at_Γ_eV": {"r²SCAN+rVV10": 2.6, "PBE0-D3(BJ)": 4.04}}, "atoms_about_M_at_the_top_Å": "Si(M) 0.00 0.00 0.00; H 1.06 -0.65 0.79; H(H) -1.11 0.34 1.21; N -0.78 -1.11 -1.09; N 1.06 0.99 -1.00; F(Y) -1.11 -0.83 1.57; Si(X) -1.57 2.06 1.08; Si 2.52 -0.04 -1.25; Si 0.10 -1.35 -2.58; H 0.76 -0.94 2.88; N -3.01 1.29 1.60; N -1.95 3.12 -0.24; N -0.63 2.84 2.35; H -1.10 -3.53 1.42; Si 0.76 3.66 1.58; N -3.26 -2.16 2.23; Si -3.42 1.21 3.27", "rates": {"25 °C": {"log10_prefactor_per_s": 14.2, "log10_rate_once_there_per_s": -12.3, "log10_rate_at_1_bar_per_s": -18.1, "its_range_over_the_methods": [-21.6, -18.1], "free_energy_of_reaction_eV": -0.52}, "400 °C": {"log10_prefactor_per_s": 13.5, "log10_rate_once_there_per_s": 1.8, "log10_rate_at_1_bar_per_s": -4.9, "its_range_over_the_methods": [-6.5, -4.9], "free_energy_of_reaction_eV": 0.08}, "900 °C": {"log10_prefactor_per_s": 13.4, "log10_rate_once_there_per_s": 6.7, "log10_rate_at_1_bar_per_s": -0.3, "its_range_over_the_methods": [-1.2, -0.3], "free_energy_of_reaction_eV": 0.85}}}}, {"cell": 3, "atoms_M_and_X": [22, 14], "chosen_for": "a low top", "outcome": "The path has 3 saddles.", "over_the_free_gas_and_the_bare_film_eV": {"before the top": {"r²SCAN+rVV10": -0.73, "r²SCAN": -0.58, "rev-vdW-DF2": -0.68, "PBE0-D3(BJ)": -0.65}, "top": {"r²SCAN+rVV10": 0.22, "r²SCAN": 0.36, "rev-vdW-DF2": 0.34, "PBE0-D3(BJ)": 0.35}, "products": {"r²SCAN+rVV10": -1.09, "r²SCAN": -0.97, "rev-vdW-DF2": -0.8, "PBE0-D3(BJ)": -1.04}}, "barrier_eV": {"r²SCAN+rVV10": 0.95, "r²SCAN": 0.94, "rev-vdW-DF2": 1.01, "PBE0-D3(BJ)": 1.01}, "r²SCAN+rVV10": {"zero-point_energies_to_add_eV": {"before the top": 0.06, "top": -0.06, "products": 0.06}, "top's_imaginary_wavenumber_with_the_rest_of_the_film_held_per_cm": 606, "each_step's_start,_saddle_and_end_over_the_path's_start,_at_the_search's_settings,_eV": [[0.0, 0.93, -0.9], [-0.9, 0.63, -0.56], [-0.12, 0.35, -0.36]], "bare_film": {"M's_neighbours_Å": "H 1.50, N 1.76, N 1.77, Si 2.56", "X's_neighbours_Å": "N 1.83, Si 2.27, Si 2.56, Si 2.60", "angles_at_X_from_M_degrees": [89, 118, 126], "distances_Å": {"M–X": 2.56}, "Bader_charges": {"M": 2.15, "X": 0.91}, "gap_at_Γ_eV": {"r²SCAN+rVV10": 2.65, "PBE0-D3(BJ)": 4.08}}, "before the top": {"distances_Å": {"M–X": 2.56, "M–Y": 3.92, "Y–H": 0.98, "X–H": 3.96}, "Bader_charges": {"M": 2.16, "X": 0.88, "Y": -0.82, "H": 0.72}, "Y's_neighbours_Å": "H 0.98", "gap_at_Γ_eV": {"r²SCAN+rVV10": 2.65, "PBE0-D3(BJ)": 4.07}}, "top": {"distances_Å": {"M–X": 2.52, "M–Y": 3.53, "Y–H": 1.12, "X–H": 1.89}, "Bader_charges": {"M": 2.15, "X": 0.86, "Y": -0.78, "H": 0.33}, "other_bonds_changed": {"made": {"Si–F(Y)": 1}}, "gap_at_Γ_eV": {"r²SCAN+rVV10": 2.58, "PBE0-D3(BJ)": 4.0}}, "products": {"distances_Å": {"M–X": 3.59, "M–Y": 1.61, "Y–H": 2.12, "X–H": 1.48}, "Bader_charges": {"M": 3.03, "X": 1.46, "Y": -0.87, "H": -0.65}, "Y's_neighbours_Å": "Si 1.61", "gap_at_Γ_eV": {"r²SCAN+rVV10": 2.68, "PBE0-D3(BJ)": 4.12}}, "atoms_about_M_at_the_top_Å": "Si(M) 0.00 0.00 0.00; H -1.22 0.29 -0.81; N -0.42 -1.26 1.16; N 1.20 -0.73 -1.06; Si(X) 0.49 2.25 1.02; H(H) -1.22 2.55 0.28; Si -0.53 -0.82 2.83; N -0.85 0.93 2.97; Si 2.24 2.52 -0.39; F(Y) -1.97 2.90 -0.48; N 1.43 2.40 2.54; Si 0.57 1.55 3.82; Si -1.22 4.52 0.60; N -0.54 5.23 -0.85; H -2.80 4.61 -2.06; N -2.85 4.97 0.87; H -3.43 4.77 0.05", "rates": {"25 °C": {"log10_prefactor_per_s": 14.1, "log10_rate_once_there_per_s": -1.9, "log10_rate_at_1_bar_per_s": -1.9, "its_range_over_the_methods": [-3.0, -1.8], "free_energy_of_reaction_eV": -0.61}, "400 °C": {"log10_prefactor_per_s": 13.0, "log10_rate_once_there_per_s": 5.9, "log10_rate_at_1_bar_per_s": 4.4, "its_range_over_the_methods": [3.4, 4.4], "free_energy_of_reaction_eV": -0.03}, "900 °C": {"log10_prefactor_per_s": 12.7, "log10_rate_once_there_per_s": 8.7, "log10_rate_at_1_bar_per_s": 5.1, "its_range_over_the_methods": [4.5, 5.1], "free_energy_of_reaction_eV": 0.72}}}, "doubts": ["Some of these results are doubtful; see the notes after them."], "notes_on_the_results": {"doubts": ["The path's stretches weren't all joined by saddles' own descents, so it may have a further hump."]}}, {"cell": 3, "atoms_M_and_X": [41, 14], "chosen_for": "a low top", "outcome": "The path has one saddle.", "over_the_free_gas_and_the_bare_film_eV": {"before the top": {"r²SCAN+rVV10": -0.73, "r²SCAN": -0.58, "rev-vdW-DF2": -0.67, "PBE0-D3(BJ)": -0.65}, "top": {"r²SCAN+rVV10": 0.22, "r²SCAN": 0.36, "rev-vdW-DF2": 0.34, "PBE0-D3(BJ)": 0.35}, "products": {"r²SCAN+rVV10": -1.62, "r²SCAN": -1.51, "rev-vdW-DF2": -1.26, "PBE0-D3(BJ)": -1.59}}, "barrier_eV": {"r²SCAN+rVV10": 0.95, "r²SCAN": 0.94, "rev-vdW-DF2": 1.01, "PBE0-D3(BJ)": 1.01}, "r²SCAN+rVV10": {"zero-point_energies_to_add_eV": {"before the top": 0.06, "top": -0.06, "products": 0.05}, "top's_imaginary_wavenumber_with_the_rest_of_the_film_held_per_cm": 680, "bare_film": {"M's_neighbours_Å": "N 1.74, N 1.78, Si 2.28, Si 2.60", "X's_neighbours_Å": "N 1.83, Si 2.27, Si 2.56, Si 2.60", "angles_at_X_from_M_degrees": [109, 112, 126], "distances_Å": {"M–X": 2.6}, "Bader_charges": {"M": 1.58, "X": 0.91}, "gap_at_Γ_eV": {"r²SCAN+rVV10": 2.65, "PBE0-D3(BJ)": 4.08}}, "before the top": {"distances_Å": {"M–X": 2.59, "M–Y": 3.55, "Y–H": 0.98, "X–H": 3.98}, "Bader_charges": {"M": 1.68, "X": 0.87, "Y": -0.82, "H": 0.72}, "Y's_neighbours_Å": "H 0.98", "gap_at_Γ_eV": {"r²SCAN+rVV10": 2.65, "PBE0-D3(BJ)": 4.07}}, "top": {"distances_Å": {"M–X": 2.88, "M–Y": 2.08, "Y–H": 1.12, "X–H": 1.89}, "Bader_charges": {"M": 1.95, "X": 0.92, "Y": -0.78, "H": 0.34}, "gap_at_Γ_eV": {"r²SCAN+rVV10": 2.58, "PBE0-D3(BJ)": 4.0}}, "products": {"distances_Å": {"M–X": 3.28, "M–Y": 1.65, "Y–H": 2.07, "X–H": 1.49}, "Bader_charges": {"M": 2.34, "X": 1.7, "Y": -0.87, "H": -0.66}, "Y's_neighbours_Å": "Si 1.65", "gap_at_Γ_eV": {"r²SCAN+rVV10": 2.78, "PBE0-D3(BJ)": 4.23}}, "atoms_about_M_at_the_top_Å": "Si(M) 0.00 0.00 0.00; N -1.63 0.45 0.27; N 0.68 0.70 -1.45; H(H) 0.00 -1.98 -0.31; F(Y) -0.74 -1.63 -1.07; H -2.21 0.25 -0.55; Si 1.12 1.38 1.47; Si(X) 1.72 -2.27 0.42; Si 2.00 1.83 -1.09; H -1.58 0.08 -2.66; N 2.66 -2.13 1.94; Si 3.47 -2.01 -0.99; N 0.37 -3.60 2.37; H 0.01 -4.24 -1.41; Si 1.23 -4.52 -0.60; Si 1.80 -2.98 3.22", "rates": {"25 °C": {"log10_prefactor_per_s": 14.1, "log10_rate_once_there_per_s": -1.9, "log10_rate_at_1_bar_per_s": -1.9, "its_range_over_the_methods": [-3.0, -1.8], "free_energy_of_reaction_eV": -1.15}, "400 °C": {"log10_prefactor_per_s": 13.0, "log10_rate_once_there_per_s": 6.0, "log10_rate_at_1_bar_per_s": 4.4, "its_range_over_the_methods": [3.4, 4.4], "free_energy_of_reaction_eV": -0.55}, "900 °C": {"log10_prefactor_per_s": 12.8, "log10_rate_once_there_per_s": 8.7, "log10_rate_at_1_bar_per_s": 5.1, "its_range_over_the_methods": [4.5, 5.1], "free_energy_of_reaction_eV": 0.22}}}}], "run_times": ["r²SCAN+rVV10 relaxation of the film alone, in VASP, 3 runs (124 atoms): 217 to 286 s each on 16 vCPUs (AMD EPYC, Intel Xeon).", "a search for the reaction's paths with the learned potential PET-MAD and D3(BJ), 3 runs (126 atoms): 3,192 to 5,589 s each on 8 vCPUs (Intel Xeon).", "r²SCAN+rVV10 search for the saddle and its two sides, in VASP, with the learned potential PET-MAD choosing the steps, 7 runs (126 atoms): 1,481 to 17,184 s each on 16 vCPUs (AMD EPYC, Intel Xeon).", "r²SCAN+rVV10 relaxation of the products, in VASP, with the learned potential PET-MAD choosing the steps, 7 runs (126 atoms): 144 to 291 s each on 16 vCPUs (AMD EPYC).", "single points in r²SCAN+rVV10, then rev-vdW-DF2, then r²SCAN, then PBE0-D3(BJ), in VASP, 23 runs (2 to 126 atoms): 238 to 1,741 s each on 16 vCPUs (AMD EPYC, Intel Xeon).", "r²SCAN+rVV10 vibrations of the reacting atoms, by finite differences, in VASP, 26 runs (124 to 126 atoms): 520 to 1,772 s each on 16 vCPUs (AMD EPYC, Intel Xeon).", "r²SCAN+rVV10 single points with no spin, opposed spins and as a triplet, in VASP, 13 runs (126 atoms): 375 to 745 s each on 16 vCPUs (AMD EPYC, Intel Xeon).", "r²SCAN+rVV10 relaxation of the film once the gas is taken out, in VASP, with the learned potential PET-MAD choosing the steps, 7 runs (124 atoms): 201 to 288 s each on 16 vCPUs (AMD EPYC, Intel Xeon).", "r²SCAN+rVV10 relaxation and vibrations of the free gas, in VASP (2 atoms): 341 s on 16 vCPUs (Intel Xeon)."]}